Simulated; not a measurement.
{"formula": "CuNbO3", "space_group": "C2/m", "property": "vacancy", "of": {"defect": "Cu vacancy", "site": ["Cu", "4g", 0, 0.1536, 0], "charge": 0}, "method": {"name": "r²SCAN supercell, relaxed in a fixed cell", "program": "dft", "known_error": "In 25 pure metals the vacancy's energy was 0.3 eV from the measured one on average and up to 1.1 eV off, and five vacancies other than O's in compounds with a gap were 0.2 to 1.1 eV too low; no alloy or metallic compound was checked, and of magnetic compounds only two oxides, whose O vacancies were 0.3 and 0.9 eV too high."}, "notes": ["It is in a supercell of 80 atoms that repeats every 10.9 Å.", "This functional tends to spread holes that may really be localised, with a distortion and a deep level, and no starting structure was made to localise one.", "Only the neutral defect was calculated, though in a crystal with a gap a charged one may cost less.", "An element's sites are numbered in the order in which the structure lists them.", "The remaining notes are on the crystal's structure and ground state.", "r²SCAN binds monovalent Cu in oxides too weakly against divalent Cu and the metal, by about 0.1 eV for each Cu atom in our test against measurement. So it makes Cu₂O unstable against CuO and Cu, though the real one is stable.", "r²SCAN puts Cu's and Ag's filled d levels too high, so such a compound's gap is typically 0.8 to 1.5 eV too narrow, and can close."], "caution": "Some of these results are doubtful; see the notes after them.", "values": {"formation_energy_with_its_atom_put_in_its_element_eV": 0.54, "the_same_with_no_atom_moved_eV": 1.1, "element_as": "fcc Cu (space group Fm-3m)", "change_of_net_moment_muB": null}, "structure": {"cell": {"a": 9.545, "b": 8.549, "c": 6.746, "beta": 90.47}, "sites": [["Cu", "4g", 0, 0.1536, 0], ["Cu", "4i", 0.2184, 0, 0.2057], ["Nb", "4h", 0, 0.2015, 0.5], ["Nb", "4i", 0.2519, 0, 0.7297], ["O", "4i", 0.1287, 0, 0.4435], ["O", "4i", 0.3161, 0, 0.9803], ["O", "8j", 0.0956, 0.1636, 0.761], ["O", "8j", 0.131, 0.3381, 0.3913]], "relaxed_in": "r²SCAN", "starting_structure": "a measured one from the Crystallography Open Database"}, "ground_state": {"method": "r²SCAN", "program": "dft", "energy_above_hull_meV_per_atom": 32, "magnetic_order": "none"}, "notes_on_the_results": {"notes": ["Of the sites that DFT relaxed, the cheapest is Cu1.", "Relaxing moves the nearest atoms: 2 O by 0.12 Å outwards on average.", "It has a moment of 0.37 μB. This cell's electrons don't divide between the spins in whole numbers, as a lone defect's would, so its moment is unsure. The crystal's gap in r²SCAN is 1.23 eV, and the vacancy leaves 1.0 holes in the valence band or near it.", "A learned potential (PET-OMat) gave DFT its first guesses, and found no other low minimum by pushing the atoms around this vacancy. Also relaxed: Cu2 from its first guess, 0.11 eV higher (its largest move is Nb's 0.18 Å); Cu2 from a pushed guess, 0.41 eV higher (its largest move is Cu's 1.53 Å and its shortest new contact is Cu–O at 1.88 Å).", "The crystal lies above a mixture that has elemental Cu, so Cu's chemical potential in it may be above the element's, which would raise the energy by as much."]}, "run_times": {"this_property": ["The learned potential PET-OMat, relaxations of a supercell with a vacancy (79 atoms, 2 defect positions): 3.2 min on 16 vCPUs (AMD EPYC).", "r²SCAN relaxation in a fixed cell, 7 runs (9 k-points): from 39 s (80 atoms, 5 steps) to 2.0 min (79 atoms, spin-polarised, 5 steps) on 16 vCPUs (AMD EPYC), summing to 8.2 min.", "r²SCAN single point, 10 runs (79 atoms, spin-polarised): from 62 s (9 k-points) to 1.8 min (16 k-points) on 16 vCPUs (AMD EPYC), summing to 14 min.", "r²SCAN single point, 2 runs (20 atoms): 10 s (64 k-points) and 11 s (36 k-points) on 4 vCPUs (AMD EPYC).", "Together these used 6.7 vCPU-hours.", "Its runs, timed or not, include those on the perfect crystal, but not any shared ones behind its element's energy."]}}